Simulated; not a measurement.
{"formula": "BaPtZn2Sn", "space_group": "I4mm", "property": "optical response and colour of a metal", "method": {"name": "r²SCAN", "program": "dft", "known_error": "In our tests on 21 metals, its reflectance near 633 nm missed the measured one by 4 percentage points in the median, but by 19 to 28 in copper, TiN and AuAl₂, and in an earlier test by 38 in VN."}, "notes": ["The spectrum is that of independent particles, without local fields or spin–orbit coupling. The free electrons' damping isn't calculated, but taken as 0.1 eV. The transitions between bands are smeared by 0.1 eV, and their lifetimes, which would smooth peaks and dips, are left out.", "A reflectance is a flat surface's at normal incidence, and the colour is that of its mirror reflection in daylight. They and ε are means over polarisations. The film is free-standing and has that mean ε, and the sunlight is AM1.5G. The sphere is far smaller than the wavelength, and a value for a range is a mean over photon energy.", "The lowest plasmon is taken as the first energy at which ε₁ rises through zero with an ε₂ under 2, or under 5 if that zero is sharp. The strongest peak of energy loss can lie far higher. Over 8 eV ε₁ often grazes zero, so the plasmon can be many eV wide, and another zero could have counted. Its energy hasn't been tested against measurement."], "structure": {"cell": {"a": 4.667, "c": 10.665}, "sites": [["Ba", "2a", 0, 0, 0], ["Pt", "2a", 0, 0, 0.3684], ["Zn", "4b", 0, 0.5, 0.2609], ["Sn", "2a", 0, 0, 0.6197]], "relaxed_in": "r²SCAN", "starting_structure": "a calculated one from the Open Quantum Materials Database"}, "values": {"unscreened_plasma_energy_of_free_electrons_eV": 4.17, "least_unscreened_plasma_energy_over_polarisations_eV": 4.11, "polarisation_of_plasmon_and_onset": "none, as they are those of the mean ε", "lowest_plasmon_eV": 11.22, "interband_onset_eV": null, "reflectance_percent": {"450 nm": 56, "550 nm": 67, "633 nm": 64, "650 nm": 64}, "permittivity_at_633_nm": {"ε1": -6.7, "ε2": 24}, "interband_ε2": {"0.5 eV": 17, "0.75 eV": 31, "1 eV": 31, "1.25 eV": 36, "1.5 eV": 27, "2 eV": 23, "3 eV": 8.6, "5 eV": 5.3}, "plasmonic_quality_−ε1/ε2_at_633_nm": 0.28, "colour_CIELAB": {"L*": 85, "a*": -4, "b*": 8, "C*": 9}, "sunlight_absorbed_by_an_opaque_piece_percent": 39, "daylight_through_a_10_nm_film_percent": 22, "width_of_hyperbolic_range_eV": 0.0, "absorption_of_a_small_sphere_in_water_um2_per_um3": {"400 to 700 nm": 21, "700 to 1350 nm": 4.5}, "mean_interband_ε2_from_800_to_2500_nm": 30}, "ground_state": {"method": "r²SCAN", "program": "dft", "energy_above_hull_meV_per_atom": 91, "magnetic_order": "none"}, "notes_on_the_results": {"notes": ["The free electrons' plasma energy is 4.17 eV (4.1 across c and 4.3 along c). The mean ε₁ first rises through zero at 0.67 eV, but with an ε₂ of 32 that is too damped to count as a plasmon. The lowest zero that is sharp, or has little loss, is the plasmon at 11.22 eV.", "Up to 8 eV, the mean ε₂ of the transitions between bands has a local peak of 36 at 1.2 eV. It is already over 1 at 0.3 eV, the lowest energy that is looked at, so no onset is given. A clear window, in which it stays under 1 just above the plasmon, is looked for only where the plasmon lies under 5 eV.", "At 633 nm, by axis, ε is −1.7 + 27i across c and −17 + 18i along c. Depending on the polarisation, it reflects 60% across c and 73% along c, a contrast of 14 points by the unrounded values.", "The absorption of a small sphere of it in water has no strong, clear peak between 0.5 and 5 eV, but rises to 78 μm² per μm³ by 5 eV. The sphere's plasmon needs ε₁ near −3.5 and a small ε₂.", "From 1.23 eV to 1.90 eV, ε₁ is negative for one polarisation and positive for another, and that is the widest of several such stretches. But to count as hyperbolic it has to be larger in size than ε₂ in both, and no such range is 0.05 eV wide. Within that stretch it comes nearest at 1.68 eV, where ε is 6.1 + 24i across c and −17 + 28i along c."]}, "run_times": {"this_property": ["r²SCAN single point with independent-particle optics (5 atoms, 512 k-points, 79 bands, k·p interpolation between the k-points): 78 s on 4 vCPUs (Intel Xeon)."]}}